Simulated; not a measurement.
{"formula": "CdZnSe2", "space_group": "R3m", "property": "surface energy and band edges", "of": {"face": "(0 2 -2 1)", "terminations": ["Cd, with Se at 0.23 Å beneath it as cut", "Se, with Zn at 0.21 Å beneath it as cut"]}, "method": {"name": "r²SCAN+rVV10 on a slab", "program": "dft"}, "notes": ["The cut breaks 5.3 Zn–Se (2.50 Å) and 3.5 Cd–Se (2.60 Å) bonds per nm², for the two new faces together.", "The slab's two sides differ, so its energy and stress are their means, and any pair of numbers is in the order of the terminations.", "The slab is bare and stoichiometric. A learned potential (PET-OMat) chose its cut.", "The remaining notes are on the crystal's structure and ground state.", "The gap in r²SCAN+rVV10 is typically 20 to 30% too narrow, by our tests."], "caution": "Some of these results are doubtful; see the notes after them.", "structure": {"cell": {"a": 4.135, "c": 20.51}, "sites": [["Cd", "3a", 0, 0, 0], ["Zn", "3a", 0, 0, 0.4974], ["Se", "3a", 0, 0, 0.1282], ["Se", "3a", 0, 0, 0.6161]], "relaxed_in": "r²SCAN+rVV10", "starting_structure": "a calculated one from the Materials Project", "slab": {"atoms": 40, "thickness_A": 17.8, "surface_cell": {"a": 4.14, "b": 13.88, "gamma": 98.6}}}, "values": {"mean_surface_energy_J_per_m2": null, "ionisation_energy_eV": null, "electron_affinity_eV": null}, "ground_state": {"method": "r²SCAN+rVV10", "program": "dft", "energy_above_hull_meV_per_atom": 27, "magnetic_order": "none"}, "notes_on_the_results": {"notes": ["As cut, the slab seems to have an electric field inside, from a polar cut or from charge that passes between its sides, and it wasn't relaxed. Another termination of this face needn't have one. Such a field tilts a slab's levels, and makes its energy depend on its thickness. So its figures are unreliable, and none is given as a value.", "The remaining notes are on the crystal's structure and ground state.", "Another structure of this formula, one built by analogy in space group I-42d, lies 23 meV per atom below the crystal."], "on_the_method": {"known_error": "None applies, since it gives no value."}}, "run_times": {"this_property": ["The learned potential PET-OMat, first guess at the structure, which DFT may not use (4 atoms): 12 s on 4 vCPUs (AMD EPYC).", "The learned potential PET-OMat, screening and relaxations of candidate slabs, 5 runs (at most 128 atoms): from 40 s to 3.3 min (both of those: 1 face) on 16 vCPUs (AMD EPYC), summing to 8.5 min.", "r²SCAN+rVV10 relaxation in a fixed cell, 2 runs (9 k-points, cell with vacuum, 4 steps): 26 s (28 atoms) and 39 s (40 atoms) on 16 vCPUs (AMD EPYC).", "r²SCAN+rVV10 single point, 10 runs (cell with vacuum): from 15 s (28 atoms, 9 k-points) to 2.0 min (40 atoms, 56 k-points) on 16 vCPUs (AMD EPYC), summing to 9.0 min.", "r²SCAN+rVV10 single point, 8 runs: from 9 s (4 atoms, 108 k-points) to 1.9 min (4 atoms, 2,072 k-points) on 4 vCPUs (AMD EPYC), summing to 5.4 min.", "r²SCAN+rVV10 single point with band energies (40 atoms, 9 k-points, bands at 20 k-points, cell with vacuum): 63 s on 16 vCPUs (AMD EPYC).", "r²SCAN+rVV10 single point with band energies, 2 runs (4 atoms, bands at 1 k-point): 6 s (64 k-points) and 9 s (196 k-points) on 4 vCPUs (AMD EPYC).", "HSE06 single point (4 atoms, 196 k-points): 8 s on 16 vCPUs (AMD EPYC).", "HSE06 single point (28 atoms, 4 k-points, cell with vacuum): 48 s on 16 vCPUs (AMD EPYC).", "Together these used 5.9 vCPU-hours.", "These runs were for 6 cuts of its faces together."]}}